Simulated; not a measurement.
{"material": "amorphous SiO₂/largely crystalline HfO₂ with an oxide layer of 75% V and 25% W", "family": "dipole layers between amorphous silica and largely crystalline hafnia", "design": {"dopant": "W", "codopant": "V", "share": 75}, "added_cations_1e14_per_cm2": {"V": 5.44, "W": 1.81}, "method": "Learned potentials made this structure. NEP89 quenched the two films, and PET-MAD relaxed them, and then, with every mass set to 25 u, melted the middle of the stack at 5000 K, held it at 3200 K for 4.5 ps, cooled it to 1400 K in 9 ps and then to 100 K, and relaxed it. r²SCAN at 500 eV (PAW, Γ point, dipole correction) then relaxed it for up to 12 steps, towards 0.12 eV/Å. Atoms tagged 0 stayed where the potentials put them, and those tagged 2 moved as one body. The undoped stacks' and crystalline oxides' values were calculated beforehand in the DFT code, with the same PAW files. A threshold shift is the vacuum step of a blank, which is the same stack with a layer of HfO₂, less this stack's.", "check_against_measurements": "This method missed its check: for six elements, differences between mean shifts were 0.32 V off, where 0.25 was allowed and predicting no change gives 0.44. That supports a large change's direction, and not its size. The other quantities are unchecked. No measured shift was compared for V. No measured shift was compared for W.", "limits": "There is no silicon channel, gate metal or fixed charge, and the layer was put at the interface by hand. The potentials have no explicit long-range electrostatics. PET-MAD's energies favour large dipoles more than r²SCAN's do, so it probably exaggerates differences between layers. The slab's free faces can set its gap. The melt's height is fixed by an assumed volume for each oxide, which the added thickness mostly repeats.", "note": "This is one small glass. Its step scatters from glass to glass by 0.6 to 1.2 V, depending on the layer, so only the mean of many is a prediction. A state's shares are as the DFT code divides it among the atoms, and another division would give other shares.", "zero_of_the_shifts": "The blank only adds HfO₂ to HfO₂, which should shift nothing, yet its vacuum step lies 0.26 ± 0.05 V from that of the stack with no layer, for an unknown cause. So the zero of these shifts is unsure by about that much, and those from the blank were mostly more negative than the measured ones. This layer's mean shift is negative from the blank and positive from the stack with no layer, so the calculation doesn't show which way it moves a threshold.", "threshold_shift_of_all_cells_V": {"mean": -0.19, "standard_error": 0.072, "cells": 119, "mean_from_the_stack_with_no_layer": 0.081}, "r2SCAN": {"vacuum_step_hafnia_less_silica_eV": -1.045, "slab_gap_eV": 1.996, "highest_filled_state_shares": {"O": 0.94, "Si": 0.0, "Hf": 0.06, "V": 0.0, "W": 0.0}, "lowest_empty_state_shares": {"O": 0.21, "Si": 0.0, "Hf": 0.01, "V": 0.77, "W": 0.01}, "threshold_shift_V": -0.337, "largest_force_left_eV_per_angstrom": 0.049, "dopants": {"V": {"effective_coordination_number": 4.11, "oxygen_bond_angstrom": 1.741, "share_of_its_oxygens_on_Si": 0.32, "share_of_its_oxygens_on_Hf": 0.52}, "W": {"effective_coordination_number": 4.14, "oxygen_bond_angstrom": 1.802, "share_of_its_oxygens_on_Si": 0.0, "share_of_its_oxygens_on_Hf": 0.67}}, "Si_O_Si_bridges": 44, "oxygens_on_one_Si": 8, "O_O_bonds": 0}, "structure_from_the_learned_potentials": {"cell_angstrom": [10.5, 10.5, 30.0], "elements": "O O O O O O O O Si O Si O O O Si O Si O O Si O Si O O Si Si Si O O O Si O O O Si O Si O O O Si O O O O O O O O Si Si Si Si O Si O O O O Si O O Si O Si O Si O O O Si Si Hf O O Hf Hf O O O O Hf O O O O O Hf O Hf O O O O Hf O O Hf O Hf O Hf O O O O O O Hf O O O O Hf Hf Hf O Hf O O Hf O O O Hf O Hf O O O Hf Hf O O Hf O Hf O O O Hf O Hf O V O O O O O V O O O W O O O W V O V V O O O O O O O O V O", "tags": "00101010110110110010100000011110010101010110100010100010111100111010101121212222121221211112112121121212221122221211212211212212212211211112121111111111111111111111111111111", "positions_angstrom": [[5.346, 7.885, 5.424], [6.791, 5.822, 5.825], [9.088, 0.646, 9.912], [0.037, 2.566, 6.64], [6.334, 7.66, 9.859], [3.437, 4.273, 8.059], [8.7, 5.639, 12.005], [1.665, 0.792, 5.672], [3.722, 9.143, 11.138], [6.84, 1.974, 10.168], [1.586, 2.216, 6.434], [7.298, 4.868, 9.87], [0.079, 9.041, 10.296], [2.336, 8.826, 7.171], [7.537, 0.7, 9.456], [1.883, 3.192, 10.101], [7.77, 0.373, 6.273], [4.191, 5.452, 5.801], [7.706, 3.348, 12.109], [1.474, 7.513, 7.647], [5.642, 4.184, 14.269], [8.383, 5.905, 6.094], [7.542, 0.557, 7.869], [5.347, 9.317, 7.621], [9.937, 8.491, 5.884], [5.214, 8.133, 8.735], [2.143, 9.734, 5.81], [0.636, 4.388, 12.243], [5.09, 8.763, 11.925], [3.96, 8.672, 9.602], [10.208, 0.002, 10.858], [5.153, 6.782, 7.82], [8.458, 3.424, 7.96], [3.428, 4.664, 12.738], [2.932, 2.97, 8.874], [3.485, 0.223, 11.392], [5.375, 6.476, 6.223], [7.158, 0.798, 12.642], [8.534, 5.994, 7.72], [2.359, 8.395, 11.551], [9.028, 3.075, 6.462], [3.348, 5.773, 16.264], [9.867, 4.881, 9.804], [8.937, 9.77, 5.974], [0.418, 6.755, 11.461], [9.098, 7.178, 5.348], [3.725, 9.862, 5.369], [1.899, 6.135, 6.867], [1.064, 0.859, 10.737], [8.52, 4.809, 8.83], [6.481, 8.74, 11.072], [2.922, 4.879, 6.628], [5.168, 9.394, 5.992], [10.449, 7.977, 7.339], [8.19, 10.059, 12.96], [0.84, 8.941, 5.105], [6.661, 10.036, 10.131], [3.918, 2.072, 9.813], [9.661, 10.446, 12.387], [1.974, 3.934, 13.022], [6.382, 10.398, 5.559], [2.355, 1.893, 7.821], [1.147, 7.876, 10.616], [5.228, 2.688, 12.202], [6.708, 2.112, 11.787], [8.192, 1.866, 5.765], [4.993, 4.206, 12.772], [2.261, 3.598, 5.837], [1.65, 7.241, 9.217], [8.988, 4.465, 5.61], [10.171, 5.353, 11.35], [7.4, 4.828, 11.491], [3.863, 2.44, 24.469], [3.585, 7.875, 20.814], [2.574, 4.193, 24.839], [7.319, 7.461, 19.766], [1.198, 4.192, 23.37], [0.076, 9.442, 23.073], [7.855, 5.935, 22.879], [7.85, 9.437, 22.878], [8.068, 0.028, 17.172], [3.86, 9.44, 24.47], [2.899, 7.866, 14.453], [5.329, 5.941, 23.072], [5.014, 7.69, 24.89], [6.671, 2.234, 19.299], [2.602, 9.44, 22.887], [8.226, 2.796, 20.739], [3.383, 9.791, 19.158], [2.406, 4.055, 19.55], [10.15, 2.25, 16.114], [7.82, 7.689, 24.831], [8.603, 9.056, 19.224], [5.885, 6.086, 19.471], [1.197, 7.693, 23.371], [8.898, 7.605, 21.158], [2.569, 0.69, 24.841], [4.771, 9.515, 20.903], [0.925, 7.737, 21.15], [3.866, 5.94, 24.467], [0.866, 0.539, 21.296], [6.449, 4.192, 23.364], [6.1, 0.644, 21.218], [10.26, 7.693, 24.895], [5.016, 4.191, 24.892], [2.572, 7.693, 24.843], [6.084, 4.735, 16.988], [3.874, 4.147, 21.094], [9.108, 9.44, 24.462], [2.605, 5.944, 22.886], [0.078, 2.443, 23.073], [5.324, 9.443, 23.074], [4.168, 3.373, 16.175], [9.11, 2.442, 24.463], [7.349, 0.186, 19.049], [2.171, 7.834, 19.326], [5.012, 0.692, 24.894], [5.021, 2.484, 20.774], [7.818, 0.693, 24.827], [10.258, 0.691, 24.891], [9.614, 6.7, 17.328], [3.562, 0.845, 20.906], [7.821, 4.194, 24.84], [9.186, 2.893, 18.762], [6.441, 0.692, 23.362], [7.852, 2.449, 22.879], [9.903, 9.406, 20.781], [0.081, 5.943, 23.078], [10.263, 4.19, 24.893], [0.742, 6.186, 16.049], [1.195, 0.692, 23.369], [9.11, 5.939, 24.465], [6.482, 3.826, 21.26], [4.164, 2.937, 18.968], [6.444, 7.692, 23.361], [6.015, 9.177, 19.297], [4.566, 6.067, 20.857], [5.366, 0.656, 17.67], [6.04, 7.762, 21.358], [2.604, 2.438, 22.887], [10.127, 6.02, 20.66], [5.326, 2.443, 23.074], [5.517, 2.724, 17.514], [9.185, 4.356, 21.139], [8.53, 9.184, 16.216], [5.213, 6.603, 15.082], [8.678, 6.121, 19.043], [8.749, 0.733, 20.487], [9.081, 4.885, 16.559], [0.935, 9.611, 19.343], [2.557, 1.701, 11.046], [3.08, 5.936, 19.344], [8.269, 9.651, 14.519], [7.687, 8.726, 12.138], [3.969, 9.966, 17.293], [10.086, 8.661, 16.54], [7.808, 7.732, 16.792], [7.348, 2.506, 16.54], [8.979, 3.125, 16.996], [1.994, 0.543, 20.009], [2.79, 0.445, 16.588], [3.879, 7.574, 15.64], [1.803, 4.927, 16.134], [1.167, 4.567, 20.963], [2.312, 2.382, 12.63], [3.108, 8.155, 17.367], [0.55, 6.708, 18.797], [5.916, 5.285, 11.976], [1.71, 1.954, 19.241], [4.848, 9.132, 15.913], [1.552, 4.134, 17.597], [5.014, 4.879, 15.739], [1.71, 4.034, 14.625]]}, "structure_after_r2SCAN": {"cell_angstrom": [10.5, 10.5, 30.0], "elements": "O O O O O O O O Si O Si O O O Si O Si O O Si O Si O O Si Si Si O O O Si O O O Si O Si O O O Si O O O O O O O O Si Si Si Si O Si O O O O Si O O Si O Si O Si O O O Si Si Hf O O Hf Hf O O O O Hf O O O O O Hf O Hf O O O O Hf O O Hf O Hf O Hf O O O O O O Hf O O O O Hf Hf Hf O Hf O O Hf O O O Hf O Hf O O O Hf Hf O O Hf O Hf O O O Hf O Hf O V O O O O O V O O O W O O O W V O V V O O O O O O O O V O", "tags": "00101010110110110010100000011110010101010110100010100010111100111010101121212222121221211112112121121212221122221211212211212212212211211112121111111111111111111111111111111", "positions_angstrom": [[5.346, 7.885, 5.424], [6.791, 5.822, 5.825], [9.021, 0.677, 9.947], [0.037, 2.566, 6.64], [6.339, 7.707, 9.867], [3.437, 4.273, 8.059], [8.632, 5.737, 11.952], [1.665, 0.792, 5.672], [3.683, 9.189, 11.11], [6.783, 2.038, 10.146], [1.586, 2.216, 6.434], [7.266, 4.898, 9.83], [0.027, 9.075, 10.334], [2.336, 8.826, 7.171], [7.482, 0.747, 9.455], [1.858, 3.202, 10.086], [7.77, 0.373, 6.273], [4.191, 5.452, 5.801], [7.643, 3.443, 12.083], [1.474, 7.513, 7.647], [5.422, 4.491, 14.273], [8.383, 5.905, 6.094], [7.542, 0.557, 7.869], [5.347, 9.317, 7.621], [9.937, 8.491, 5.884], [5.214, 8.133, 8.735], [2.143, 9.734, 5.81], [0.526, 4.376, 12.202], [5.04, 8.81, 11.915], [3.952, 8.682, 9.589], [10.15, 0.039, 10.887], [5.153, 6.782, 7.82], [8.458, 3.424, 7.96], [3.307, 4.749, 12.648], [2.932, 2.97, 8.874], [3.43, 0.268, 11.381], [5.375, 6.476, 6.223], [7.08, 0.899, 12.603], [8.534, 5.994, 7.72], [2.327, 8.44, 11.533], [9.028, 3.075, 6.462], [3.018, 6.098, 16.265], [9.847, 4.903, 9.799], [8.937, 9.77, 5.974], [0.408, 6.769, 11.469], [9.098, 7.178, 5.348], [3.725, 9.862, 5.369], [1.899, 6.135, 6.867], [0.999, 0.915, 10.781], [8.52, 4.809, 8.83], [6.432, 8.806, 11.07], [2.922, 4.879, 6.628], [5.168, 9.394, 5.992], [10.449, 7.977, 7.339], [8.103, 10.17, 12.944], [0.84, 8.941, 5.105], [6.576, 10.103, 10.127], [3.9, 2.103, 9.844], [9.597, 10.516, 12.416], [1.875, 4.008, 13.004], [6.382, 10.398, 5.559], [2.355, 1.893, 7.821], [1.108, 7.909, 10.62], [5.178, 2.812, 12.24], [6.634, 2.216, 11.761], [8.192, 1.866, 5.765], [4.887, 4.347, 12.742], [2.261, 3.598, 5.837], [1.616, 7.27, 9.224], [8.988, 4.465, 5.61], [10.11, 5.398, 11.339], [7.335, 4.914, 11.45], [3.444, 2.822, 24.447], [3.193, 8.256, 20.795], [2.155, 4.575, 24.817], [6.945, 7.839, 19.746], [0.779, 4.573, 23.348], [-0.343, 9.824, 23.051], [7.436, 6.317, 22.857], [7.431, 9.818, 22.856], [7.76, 0.35, 17.144], [3.441, 9.822, 24.448], [2.454, 8.117, 14.459], [4.91, 6.322, 23.05], [4.595, 8.072, 24.869], [6.275, 2.595, 19.279], [2.183, 9.822, 22.865], [7.825, 3.164, 20.726], [3.0, 10.163, 19.114], [2.026, 4.434, 19.551], [9.789, 2.548, 16.11], [7.401, 8.07, 24.809], [8.231, 9.442, 19.22], [5.503, 6.473, 19.448], [0.778, 8.074, 23.349], [8.5, 7.98, 21.148], [2.15, 1.072, 24.819], [4.394, 9.887, 20.868], [0.531, 8.107, 21.122], [3.447, 6.322, 24.445], [0.453, 0.925, 21.276], [6.03, 4.573, 23.342], [5.686, 1.02, 21.194], [9.841, 8.074, 24.873], [4.597, 4.572, 24.87], [2.153, 8.075, 24.821], [5.739, 5.084, 16.971], [3.477, 4.524, 21.082], [8.689, 9.822, 24.44], [2.186, 6.326, 22.864], [-0.341, 2.824, 23.051], [4.905, 9.824, 23.052], [3.823, 3.734, 16.133], [8.691, 2.823, 24.441], [6.987, 0.557, 19.008], [1.783, 8.191, 19.314], [4.593, 1.073, 24.872], [4.626, 2.864, 20.757], [7.4, 1.074, 24.805], [9.84, 1.073, 24.869], [9.288, 6.975, 17.309], [3.15, 1.203, 20.888], [7.402, 4.575, 24.818], [8.805, 3.193, 18.754], [6.022, 1.074, 23.34], [7.433, 2.831, 22.857], [9.512, 9.788, 20.778], [-0.338, 6.325, 23.056], [9.844, 4.571, 24.871], [0.393, 6.393, 15.983], [0.776, 1.073, 23.347], [8.691, 6.321, 24.443], [6.079, 4.198, 21.236], [3.778, 3.307, 18.95], [6.025, 8.073, 23.339], [5.647, 9.561, 19.262], [4.183, 6.45, 20.836], [4.956, 1.013, 17.596], [5.648, 8.148, 21.328], [2.185, 2.82, 22.866], [9.734, 6.387, 20.655], [4.907, 2.824, 23.052], [5.126, 3.077, 17.497], [8.78, 4.726, 21.113], [8.276, 9.489, 16.241], [4.847, 6.95, 15.07], [8.31, 6.502, 19.024], [8.342, 1.098, 20.495], [8.709, 5.179, 16.569], [0.557, 9.984, 19.334], [2.496, 1.75, 11.073], [2.71, 6.307, 19.335], [8.095, 9.845, 14.522], [7.631, 8.82, 12.142], [3.551, 10.33, 17.243], [9.819, 8.942, 16.602], [7.509, 8.06, 16.786], [6.962, 2.804, 16.552], [8.604, 3.414, 16.985], [1.599, 0.915, 19.992], [2.348, 0.799, 16.568], [3.48, 7.909, 15.626], [1.514, 5.185, 16.088], [0.774, 4.943, 20.946], [2.25, 2.446, 12.658], [2.725, 8.499, 17.334], [0.206, 7.012, 18.775], [5.847, 5.374, 11.918], [1.32, 2.334, 19.243], [4.38, 9.507, 15.816], [1.237, 4.444, 17.567], [4.701, 5.231, 15.695], [1.558, 4.258, 14.576]]}, "run_times": ["melt and quench of 2 cells with the learned potential PET-MAD, 64 runs (173 atoms): 3,516 to 6,441 s each on 4 vCPUs (AMD EPYC).", "r²SCAN relaxation, 128 runs (173 atoms): 107 to 1,546 s each on 16 vCPUs (AMD EPYC, Intel Xeon).", "HSE06 single point, 4 runs (173 atoms): 647 to 3,188 s each on 16 vCPUs (AMD EPYC, Intel Xeon)."]}